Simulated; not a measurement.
{"formula": "Ru2AlSn", "space_group": "Fm-3m", "property": "surface energy and work function", "of": {"face": "(1 1 1)", "terminations": ["Ru, with Al at 0.89 Å beneath it as cut", "Sn, with Ru at 0.89 Å beneath it as cut"]}, "method": {"name": "r²SCAN on a slab", "program": "dft", "known_error": "In our r²SCAN tests, work functions were 0.2 eV too low on average and up to 0.7 (37 faces of 16 crystals), and five elements' mean surface energies within 21% of measurement; compounds' are untested."}, "notes": ["The surface stress is rough: in our test on one face of a metal, it went from 0.8 to 1.9 N/m with the mesh and the thickness.", "The cut breaks 24.1 Ru–Sn (2.68 Å), 18.1 Al–Sn (3.09 Å), 18.1 Ru–Ru (3.09 Å) and 12.1 Ru–Al (2.68 Å) bonds per nm², for the two new faces together.", "The slab's two sides differ, so its energy and stress are their means, and any pair of numbers is in the order of the terminations.", "The slab is bare and stoichiometric. A learned potential (PET-OMat) chose its cut and starting positions, from which r²SCAN relaxed it, with its middle held. A reconstruction may have been missed, and no other thickness was tried.", "The values leave out spin–orbit coupling."], "values": {"mean_surface_energy_J_per_m2": 2.44, "work_function_eV": [4.41, 4.78], "mean_tensile_surface_stress_averaged_over_directions_N_per_m": 3.8, "outer_atoms_move_out_from_slab_middle_A": [{"Ru": -0.16}, {"Sn": 0.07}]}, "structure": {"cell": {"a": 6.186}, "sites": [["Ru", "8c", 0.25, 0.25, 0.25], ["Al", "4a", 0, 0, 0], ["Sn", "4b", 0.5, 0.5, 0.5]], "relaxed_in": "r²SCAN", "starting_structure": "a calculated one from the Alexandria database", "slab": {"atoms": 16, "thickness_A": 14.3, "surface_cell": {"a": 4.37, "b": 4.37, "gamma": 120.0}}}, "ground_state": {"method": "r²SCAN", "program": "dft", "energy_above_hull_meV_per_atom": 4, "magnetic_order": "none"}, "notes_on_the_results": {"notes": ["Another cut of this face gives 2.31 J/m², as the mean of its two sides.", "Another cut of this face gives 2.35 J/m²."]}, "run_times": {"this_property": ["The learned potential PET-OMat, first guess at the structure, which DFT may not use (4 atoms): 5 s on 4 vCPUs (AMD EPYC).", "The learned potential PET-OMat, screening and relaxations of candidate slabs, 3 runs (at most 112 atoms): from 22 s (1 face) to 62 s (8 faces) on 16 vCPUs, summing to 1.9 min.", "r²SCAN relaxation in a fixed cell, 7 runs (cell with vacuum): from 8 s (16 atoms, 81 k-points, 5 steps) to 47 s (20 atoms, 81 k-points, 6 steps) on 16 vCPUs, summing to 3.6 min.", "r²SCAN single point, 7 runs: from 14 s (8 atoms, 1,976 k-points) to 83 s (32 atoms, 104 k-points, cell with vacuum) on 16 vCPUs, summing to 5.0 min.", "r²SCAN single point, 5 runs: from 16 s (4 atoms, 3,211 k-points) to 29 s (4 atoms, 3,510 k-points) on 4 vCPUs (AMD EPYC), summing to 1.8 min.", "Together these used 2.9 vCPU-hours.", "These runs were for 7 cuts of its faces together."]}}